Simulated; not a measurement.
{"formula": "Mg2Au", "space_group": "Pnma", "property": "surface energy and work function", "of": {"face": "(1 0 0)", "termination": "Mg, with Mg at 0.81 Å and Au at 1.15 Å beneath it as cut"}, "method": {"name": "r²SCAN on a slab", "program": "dft", "known_error": "In our r²SCAN tests, work functions were 0.2 eV too low on average and up to 0.7 (37 faces of 16 crystals), and five elements' mean surface energies within 21% of measurement; compounds' are untested."}, "notes": ["The surface stress is rough: in our test on one face of a metal, it went from 0.8 to 1.9 N/m with the mesh and the thickness.", "The cut breaks 26.8 Mg–Mg (3.14 to 3.25 Å) and 21.4 Mg–Au (2.75 to 3.42 Å) bonds per nm², for the two new faces together.", "The slab is bare and stoichiometric. A learned potential (PET-OMat) chose its cut and starting positions, from which r²SCAN relaxed it. A reconstruction may have been missed, and no other thickness was tried.", "The values leave out spin–orbit coupling."], "structure": {"cell": {"a": 6.098, "b": 4.448, "c": 8.4}, "sites": [["Mg", "4c", 0.0387, 0.25, 0.2], ["Mg", "4c", 0.1712, 0.25, 0.562], ["Au", "4c", 0.227, 0.25, 0.8841]], "relaxed_in": "r²SCAN", "starting_structure": "a measured one from the Crystallography Open Database", "slab": {"atoms": 24, "thickness_A": 12.2, "surface_cell": {"a": 4.45, "b": 8.4, "gamma": 90.0}}}, "values": {"surface_energy_J_per_m2": 0.94, "work_function_eV": 3.47, "tensile_surface_stress_averaged_over_directions_N_per_m": 0.9, "outer_atoms_move_out_from_slab_middle_A": {"Mg": -0.28}}, "ground_state": {"method": "r²SCAN", "program": "dft", "energy_above_hull_meV_per_atom": 0, "magnetic_order": "none"}, "notes_on_the_results": {"notes": ["Another cut of this face gives 0.98 J/m²."]}, "run_times": {"this_property": ["The learned potential PET-OMat, first guess at the structure, which DFT may not use (12 atoms): 13 s on 4 vCPUs (AMD EPYC).", "The learned potential PET-OMat, screening and relaxations of candidate slabs, 3 runs (at most 112 atoms): from 56 s (1 face) to 4.5 min (14 faces) on 16 vCPUs (AMD EPYC), summing to 6.4 min.", "r²SCAN relaxation in a fixed cell, 4 runs (cell with vacuum): from 22 s (24 atoms, 54 k-points, 3 steps) to 1.9 min (60 atoms, 20 k-points, 4 steps) on 16 vCPUs (AMD EPYC), summing to 3.2 min.", "r²SCAN single point, 7 runs: from 18 s (12 atoms, 936 k-points) to 1.7 min (60 atoms, 42 k-points, cell with vacuum) on 16 vCPUs (AMD EPYC), summing to 4.5 min.", "Together these used 3.8 vCPU-hours.", "These runs were for 4 cuts of its faces together."]}}